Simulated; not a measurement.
{"formula": "SrMoO4", "space_group": "I4_1/a", "property": "band gap's change with temperature", "method": {"name": "the non-adiabatic theory of Allen, Heine and Cardona, with r²SCAN's electrons and harmonic phonons from displaced atoms in a supercell, and a learned potential's thermal expansion", "program": "VASP 6.6.1, with our DFT code for the Born charges, the electronic permittivity and the expansion's effect on the gap; UPET 0.3.1 for the learned potentials; phonopy 4.13.0 to test the phonons; and our own scripts for the force constants, the longest polar waves, Fröhlich's estimate and the expansion", "known_error": "In our tests on tetrahedral group IV, III–V and II–VI semiconductors, 12 slopes near 300 K were typically 12% off measurement, mostly too gentle, and 15 zero-point shifts 40% off (most against the values in Miglio et al., arXiv:2011.12765), mostly too large in size, but other crystals may err far more: in LiH the method missed nearly all of the gap's measured fall from 0 to 300 K."}, "notes": ["Each shift, and each change of the cell, is from the static crystal, whose atoms are at rest. A band edge's shift is positive upward in energy. The edges' wave vectors are the ground state's, and a real or warm crystal may order its valleys otherwise. Excitons, spin–orbit coupling and the phonons' anharmonicity are left out.", "The thermal expansion is by the quasi-harmonic approximation to first order, in the learned potential PET-OMAD, on a structure that the potential relaxed and DFT didn't. Its strains are put on the cell that is given, and DFT gives their effect on the gap.", "Such potentials' expansions are typically 10 to 20% off measurement, and sometimes far more, and they often err on which axis expands more.", "The phonons were calculated in one supercell, of 96 atoms and with one wave vector for its electrons, and interpolated to a mesh of 14×14×14, with a correction for longer polar waves.", "A broadening of the levels by 20 meV leaves the polar phonons' part of the slope unsure by about 20%, and usually too steep.", "Fröhlich's binding, αħω, is what the field of the polar phonons alone would give a carrier at its band edge, and is only for comparison. Its mass is the square of the mean of √m over directions and over the edge's bands, a polar phonon's energy from the edge.", "The gap at 300 K is the ground state's gap plus the shift, so it has that gap's error.", "The remaining notes are on the crystal's structure and ground state.", "In a wide-gap oxide of Ti, V, Nb, Ta, Mo or W, the gap in r²SCAN is typically 0 to 15% below the measured edge of absorption, by our tests."], "caution": "Some of these results are doubtful; see the notes after them.", "structure": {"origin_choice": 2, "cell": {"a": 5.411, "c": 11.984}, "sites": [["Sr", "4a", 0, 0.25, 0.125], ["Mo", "4b", 0, 0.25, 0.625], ["O", "16f", 0.1379, 0.0137, 0.7065]], "relaxed_in": "r²SCAN", "starting_structure": "a measured one from the Crystallography Open Database"}, "values": {"slope_at_300_K_meV_per_K": -1.12, "zero_point_shift_meV": -635, "shift_at_300_K_meV": -830, "change_from_0_to_300_K_meV": -195, "band_gap_at_300_K_in_r²SCAN_eV": 3.33, "by_vibrations_at_a_fixed_lattice": {"slope_at_300_K_meV_per_K": -1.13, "zero_point_shift_meV": -637, "shift_at_300_K_meV": -836}, "by_thermal_expansion": {"slope_at_300_K_meV_per_K": 0.02, "zero_point_shift_meV": 2, "shift_at_300_K_meV": 5}, "valence_edge_at_a_fixed_lattice": {"at": "Γ", "slope_at_300_K_meV_per_K": 0.58, "zero_point_shift_meV": 306, "shift_at_300_K_meV": 413}, "conduction_edge_at_a_fixed_lattice": {"at": "Γ", "slope_at_300_K_meV_per_K": -0.55, "zero_point_shift_meV": -331, "shift_at_300_K_meV": -423}, "frohlich_coupling": {"hole": 5.7, "electron": 5.2}, "frohlich_binding_meV": {"hole": 279, "electron": 256}, "frohlich_mass_m_e": {"hole": 3.3, "electron": 2.7}, "mean_electronic_permittivity": 3.5, "mean_static_permittivity": 9.2, "mean_polar_phonon_meV": 48, "mean_phonon_meV": 44, "rms_displacement_along_one_axis_pm": {"O": {"0 K": 6.2, "300 K": 10.4}, "Sr": {"0 K": 4.0, "300 K": 8.5}, "Mo": {"0 K": 3.6, "300 K": 7.9}}, "volume_change_in_a_learned_potential_percent": {"0 K": 0.73, "300 K": 1.56}, "axes_change_at_300_K_in_a_learned_potential_percent": {"a": 0.45, "c": 0.65}}, "measured": ["Measured: static permittivity 9.49 (ceramic, microwave frequency)."], "ground_state": {"method": "r²SCAN", "program": "our DFT code", "energy_above_hull_meV_per_atom": 0, "band_gap_eV": 4.16, "magnetic_order": "none"}, "notes_on_the_results": {"notes": ["A second learned potential, PET-MAD, gives its own expansion, likewise of a structure that it relaxed, which moves the gap by +1 meV at 0 K and +5 meV at 300 K, with a slope of +0.015 meV/K.", "Halving that mesh moves the shifts at 0 and 300 K by 9 and 15 meV, and the slope by 0.04 meV/K.", "A hole couples so strongly that it may well trap itself, which this theory leaves out.", "In VASP's runs for the vibrations, the gap between the wave vectors of the ground state's edges is 4.12 eV before any shift.", "The remaining notes are on the crystal's structure and ground state.", "Learned potentials relaxed some other structures of this formula and put them higher, and DFT didn't calculate them, so one may still be lower."]}, "run_times": {"this_property": ["Our DFT code, r²SCAN single point, 8 runs (12 atoms): from 6 s (75 k-points) to 11 s (200 k-points) on 4 vCPUs (AMD EPYC), summing to 77 s.", "Our DFT code, r²SCAN DFPT permittivity and Born charges with their ground state (12 atoms, 75 k-points, further k-points of its own for the field's response): 8 s on 16 vCPUs (AMD EPYC).", "The learned potential PET-OMAD, relaxation, and quasi-harmonic phonons in supercells (12-atom unit cell): 1.7 min on 4 vCPUs (AMD EPYC).", "Our DFT code, r²SCAN single point with band energies, 7 runs (12 atoms, 75 k-points, bands at 24 k-points): 9 s each on 4 vCPUs (AMD EPYC), summing to 63 s.", "The learned potential PET-MAD, relaxation, and quasi-harmonic phonons in supercells (12-atom unit cell): 2.4 min on 4 vCPUs (AMD EPYC)."]}}